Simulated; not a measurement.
{"step": "MoOI* → MoI* + O*", "face": "Mo(111)", "about": "Part of a network of reactions for the thermal atomic layer deposition of Mo on itself. The slab was cut from the crystal at rev-vdW-DF2's lattice (a = 3.149 Å), and is 9.7 Å thick, with its lowest 50% of atoms held. In rev-vdW-DF2 its surface energy is 8% above that of the lowest face that was tried, (110). In rev-vdW-DF2's tests of this slab with Cl, CO and an adatom, a finer k-mesh than the energies' moved an energy of adsorption by up to 0.03 eV (1.5%), a wider cell (where the site was the same) by 0.010 eV (0.6%), and more held layers by 0.06 eV (3.7%), where the percentages are of those energies' mean size.", "method": "Plane-wave PAW DFT in our DFT code. rev-vdW-DF2 made the structures and vibrations, from starts that learned potentials proposed, and r²SCAN+rVV10, optB88-vdW and RPBE are single points on those structures. optB88-vdW is close kin to rev-vdW-DF2, so their agreement shows little, and RPBE has no dispersion, so it binds large fragments too weakly. A star marks what is adsorbed. Each fragment is alone in its cell on a clean face, where a film that grows is crowded and rough. Energies are electronic, with no zero-point energy unless they say so. The slab is Mo84, with its lowest 42 atoms held, in a cell of 1.20 nm² by 25 Å, with a dipole correction. Its k-mesh is 2×2 shifted for structures and 3×3 shifted for energies, which are extrapolated from a Gaussian smearing of 0.2 eV. Each energy had a search for lower electronic states. rev-vdW-DF2's also tested for a magnet, and the other methods have spin only where it found one. Wavenumbers are with the slab held still, so by the reduced mass the stretch of a bond to one of its atoms is too low, by up to about half where that atom is much the lighter. Reactants and products are each at their lowest found, and apart, from runs that aren't among those timed here. Atoms count as bonded within 1.22 times the sum of their covalent radii plus 0.1 Å, and hollows of different stacking aren't told apart.", "search": "The learned potential PET-MAD began 18 scans and 40 guesses with the bonds half made, and refined the lowest, which it also tried at 24 other places. Another learned potential climbed from 32 copies of the lowest tops. DFT tried 2 of the lowest paths, and a lower one may exist. Moves between sites and conformers are taken to be faster than the step. One calculator jumped between all these structures, which is the likely cause of any warning on its trajectory's energy.", "known_errors": ["Against 15 barriers of small molecules on Ru, Rh, Ir and NiAl, derived from measurements (three are those of functionals that match molecular beams, one of them RPBE), the mean absolute error was 0.41 eV (46% of the mean size) in rev-vdW-DF2, 0.50 (55%) in r²SCAN+rVV10, 0.35 (39%) in optB88-vdW and 0.16 (18%) in RPBE. On average rev-vdW-DF2 put the 7 from the gas 0.56 eV (77%) too low, the 5 splittings on the surface 0.29 eV (31%) too low and the 3 recombinations 0.28 eV (22%) too high. In rev-vdW-DF2, 29 differences between them of over 0.2 eV (0.87 on average) were 58% off, and 86% had the right sign. So rev-vdW-DF2 missed our pass mark (0.2 eV and 25%, with differences under 50% off and 85% right in sign). RPBE met it. Trends between faces are barely tested. No measured case had a halogen, a precursor or a large ligand, or was on Mo or a silicide.", "In all 26 whole reactions that were checked against tabulated enthalpies (of metal halides, carbonyls and RuO₄), all four methods put the way from the gaseous precursor to the film too far uphill, by a mean 1.6 to 1.9 eV a molecule (47% to 57% of the mean size). Their spread doesn't show this error, and how it's shared among the steps is unknown.", "A random 162 steps were searched again on PET-MAD alone, about three times as hard and from another seed. In rev-vdW-DF2 its top was over 0.1 eV lower (about 14% of a typical barrier) in 24, and that much higher in 11. Only 10 of the lower ones were converged saddles that lead to the products, and those were at most 0.5 eV lower.", "As a test of the program alone, VASP made r²SCAN+rVV10 single points on the same structures for 1099 steps of smaller fragments without spin. Its barriers differed from our DFT code's by a mean 0.004 eV (0.6% of their mean size), and by at most 0.03."], "outcome": "The top is a saddle that was converged on DFT's forces, with a negative curvature along its mode. DFT relaxations from its two sides gave the structures before and after it. Those could stop at 0.05 eV/Å, so either may be a shelf and no true minimum.", "top_above_the_reactants_eV": {"rev-vdW-DF2": 0.89, "r²SCAN+rVV10": 0.99, "optB88-vdW": 0.84, "RPBE": 0.76, "range": "0.23 eV, 26% of their mean size (0.15 eV without RPBE)"}, "reaction_energy_eV": {"rev-vdW-DF2": 0.25, "r²SCAN+rVV10": 0.25, "optB88-vdW": 0.26, "RPBE": 0.49, "range": "0.24 eV, 77% of their mean size (0.01 eV without RPBE)", "signs": "agree"}, "rates": {"about": "By transition-state theory, at kT/h over the highest in free energy of the top and the two sides, with no tunnelling, diffusion or count of equivalent paths. Where two fragments meet, a constant is per site, and is to be multiplied by both coverages. The adsorbate's atoms vibrate harmonically on a rigid slab, with imaginary modes and those under 50 cm⁻¹ raised to that, which understates the entropy of what is loosely bound.", "°C": [200, 300, 400], "forward": {"rev-vdW-DF2_zero_point_change_to_the_top_eV": -0.01, "rev-vdW-DF2_prefactor_over_the_top_at_300_°C_per_s": "8.4e+12", "log10_rate_constant_per_s": {"rev-vdW-DF2": [3.6, 5.2, 6.4], "r²SCAN+rVV10": [2.4, 4.3, 5.6], "optB88-vdW": [4.1, 5.6, 6.7], "RPBE": [5.0, 6.4, 7.4], "range": [2.6, 2.1, 1.8], "range_without_RPBE": [1.7, 1.3, 1.1]}}, "backward": {"rev-vdW-DF2_zero_point_change_to_the_top_eV": -0.01, "rev-vdW-DF2_prefactor_over_the_top_at_300_°C_per_s": "9.1e+12", "log10_rate_constant_per_s": {"rev-vdW-DF2": [6.2, 7.4, 8.2], "r²SCAN+rVV10": [5.1, 6.5, 7.5], "optB88-vdW": [6.8, 7.9, 8.7], "RPBE": [10.2, 10.7, 11.1], "range": [5.1, 4.2, 3.6], "range_without_RPBE": [1.7, 1.4, 1.2]}}}, "in_rev-vdW-DF2": {"apart": {"MoOI*": "Mo to 7 Mo; I to 3 Mo; O to 1 Mo", "MoI*": "Mo to 7 Mo; I to 3 Mo", "O*": "O to 4 Mo"}, "along_the_path": {"before": {"eV_against_the_top_on_the_structures_mesh": -0.83, "parting_Mo1–O3_Å": 1.92, "bonded": "Mo to 7 Mo; I to 3 Mo; O to 1 Mo"}, "top": {"eV_against_the_top_on_the_structures_mesh": 0.0, "parting_Mo1–O3_Å": 3.62, "bonded": "Mo to 7 Mo; I to 3 Mo; O to 1 Mo"}, "after": {"eV_against_the_top_on_the_structures_mesh": -0.67, "parting_Mo1–O3_Å": 4.26, "bonded": "Mo to 7 Mo; I to 3 Mo; O to 2 Mo"}}, "at_the_top": {"bonds_to_the_slab_Å": {"Mo1–Mo(s)": [2.42, 2.69, 2.72, 2.72, 3.01, 3.01, 3.02], "I2–Mo(s)": [2.87, 2.95, 3.26], "O3–Mo(s)": [1.73]}, "own_bonds_Å": {"Mo1–I2": 3.01}, "bader_charge_e": -1.31, "bader_charges_e": {"Mo1": -0.01, "I2": -0.43, "O3": -0.87}, "work_function_eV": {"clean": 4.27, "with_it": 4.5}, "d_band_centre_of_the_bonded_atoms_when_clean_eV": -0.16, "largest_move_of_a_slab_atom_Å": 0.34, "wavenumbers_cm-1": "92i 40 48 105 122 128 137 204 804", "structure_Å": "Mo1 0.00 0.00 0.85; I2 1.47 -2.32 2.10; O3 -1.15 3.28 1.85; Mo(s) -0.01 0.04 -1.57; Mo(s) 1.70 1.96 -0.67; Mo(s) -2.54 0.52 -0.68; Mo(s) 0.85 -2.45 -0.69; Mo(s) -1.74 -1.93 0.06; Mo(s) -0.87 2.49 0.34; Mo(s) 2.57 -0.46 0.10; Mo(s) 1.67 -4.84 0.06"}}, "run_times": ["a search for a fragment's poses with the learned potential PET-MAD (87 atoms): 423 s on 16 vCPUs (Intel Xeon).", "a search for a step's saddles with the learned potential PET-MAD (87 atoms): 775 s on 16 vCPUs (AMD EPYC).", "rev-vdW-DF2 search for a saddle and its ends in our DFT code, with the learned potential PET-MAD choosing the steps (87 atoms): 1,596 s on 16 vCPUs (Intel Xeon).", "rev-vdW-DF2 relaxation of a slab in our DFT code (84 atoms): 71 s on 16 vCPUs (Intel Xeon).", "rev-vdW-DF2 single point on a slab in our DFT code, with a search for lower electronic states, 3 runs (84 to 87 atoms): 55 to 929 s each on 16 vCPUs (AMD EPYC, Intel Xeon).", "r²SCAN+rVV10 single point on a slab in our DFT code, with a search for lower electronic states, 2 runs (84 to 87 atoms): 183 to 247 s each on 16 vCPUs (AMD EPYC).", "optB88-vdW single point on a slab in our DFT code, with a search for lower electronic states, 2 runs (84 to 87 atoms): 81 to 150 s each on 16 vCPUs (Intel Xeon).", "RPBE single point on a slab in our DFT code, with a search for lower electronic states, 2 runs (84 to 87 atoms): 83 to 168 s each on 16 vCPUs (Intel Xeon).", "searches for saddles and their ends with a learned potential, and not DFT (87 atoms): 22 s on one shared H100.", "rev-vdW-DF2 force constants of an adsorbate by finite differences in our DFT code (87 atoms): 464 s on 16 vCPUs (Intel Xeon)."]}